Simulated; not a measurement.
{"material": "amorphous La₀.₈Si₀.₂O₁.₆ on monolayer WS₂", "family": "amorphous insulators on monolayer channels", "design": {"channel": "WS2", "host": "La", "guest": "Si", "share": 0.2, "nitrogen": 0}, "what": "one cell of amorphous La₀.₈Si₀.₂O₁.₆", "formula": "La28O56Si7", "method": "Quenched from the melt with the learned potential PET-MAD, which also gave the vibrations, and relaxed with its cell in r²SCAN (our DFT code). The gap with vibrations is from one snapshot, so its difference from the gap at rest is noisy. A gap is at Γ. It passes over one filled level for every 20 anions, and up to as many empty ones that are spread over fewer than ten atoms. The optical permittivity is from r²SCAN in VASP.", "check_against_measurements": {"summary": "This method failed its check, against 20 barriers for holes by photoemission on MoS₂ and WS₂ of one or more layers. A change of insulator was 1.31 eV off (root mean square), where 0.5 was allowed and predicting no change gives 1.28. The values were 1.0 eV off, and the worst, one each of TiO₂ and ZnO, 2.5 eV. Three changes of channel on silica were 0.95 eV off, against 0.57. Six conduction edges by internal photoemission were from 0.4 eV too low to 1.4 eV too high. These figures are from before hydrogen was tethered to the anions in the melt. The channel's gap, which the barrier for electrons subtracts, is unchecked, as are the density, the permittivity and the bonds.", "properties": {}}, "caveats": ["By our own rule, a cell is partly crystallised if its cations' strongest Bragg peak is over half a perfect crystal's. Glassy ones have 0.15 to 0.4 of it, and some lie between.", "The hybrid's gaps of these glasses can miss those of real films by about 2 eV either way. Silica's is 9.9 eV against a measured 8.9 (Afanas'ev and Stesmans, 2000)."], "quench_ps": 13.8, "partly_crystallised": false, "density_g_cm3": 5.708, "optical_permittivity_zz": 3.832, "gap_ev": {"r2scan": 4.125, "hse06": 5.199, "dielectric_dependent_pbe0": 6.035, "dielectric_dependent_pbe0_with_vibrations": 5.827}, "cations": {"La": {"anions_around": 6.75, "median_bond_angstrom": 2.497}, "Si": {"anions_around": 4.0, "median_bond_angstrom": 1.638}}, "largest_force_left_ev_angstrom": 0.02, "structure_from_learned_potential": {"lattice_angstrom": [[11.298, 0.0, 0.0], [0.0, 11.298, 0.0], [0.0, 0.0, 11.298]], "sites_fractional": [["La", 0.8742, 0.9854, 0.9699], ["O", 0.5471, 0.3902, 0.2306], ["Si", 0.6223, 0.084, 0.1364], ["La", 0.4206, 0.8948, 0.7104], ["O", 0.1195, 0.0688, 0.393], ["La", 0.0703, 0.4118, 0.7629], ["La", 0.473, 0.8545, 0.0258], ["La", 0.9079, 0.1525, 0.6566], ["O", 0.3995, 0.5978, 0.4044], ["La", 0.0721, 0.2981, 0.0663], ["O", 0.2281, 0.0443, 0.6875], ["O", 0.2576, 0.4185, 0.1057], ["La", 0.5723, 0.0917, 0.4704], ["Si", 0.6043, 0.6485, 0.8127], ["O", 0.8332, 0.6483, 0.5683], ["O", 0.2458, 0.4053, 0.4345], ["O", 0.8608, 0.3355, 0.7245], ["La", 0.7623, 0.2865, 0.2791], ["O", 0.6619, 0.2807, 0.4581], ["O", 0.1538, 0.2308, 0.8462], ["La", 0.7396, 0.8665, 0.2668], ["O", 0.8993, 0.1897, 0.0029], ["La", 0.2695, 0.1804, 0.5284], ["O", 0.5504, 0.4982, 0.5741], ["O", 0.6209, 0.2141, 0.8111], ["Si", 0.9743, 0.0529, 0.4006], ["Si", 0.2023, 0.0183, 0.0457], ["O", 0.709, 0.5466, 0.8034], ["La", 0.1585, 0.879, 0.5086], ["La", 0.749, 0.4533, 0.5904], ["O", 0.6151, 0.7544, 0.7108], ["La", 0.773, 0.3283, 0.9334], ["O", 0.3941, 0.6536, 0.106], ["La", 0.5648, 0.7089, 0.446], ["O", 0.9097, 0.8076, 0.8536], ["O", 0.4068, 0.1773, 0.3565], ["Si", 0.975, 0.6562, 0.5408], ["La", 0.5854, 0.5597, 0.1213], ["O", 0.4735, 0.5913, 0.7914], ["La", 0.1242, 0.8096, 0.8111], ["O", 0.5231, 0.8468, 0.2744], ["O", 0.2715, 0.91, 0.1091], ["O", 0.4811, 0.4179, 0.9712], ["O", 0.3746, 0.9718, 0.5061], ["O", 0.2825, 0.4483, 0.7436], ["O", 0.9293, 0.97, 0.2931], ["O", 0.0169, 0.7649, 0.6275], ["O", 0.002, 0.6958, 0.405], ["O", 0.2669, 0.7639, 0.6393], ["O", 0.2274, 0.1444, 0.106], ["La", 0.261, 0.5784, 0.2454], ["La", 0.7993, 0.8465, 0.6527], ["O", 0.8518, 0.4419, 0.4142], ["La", 0.4707, 0.3813, 0.4196], ["O", 0.0655, 0.9738, 0.0492], ["O", 0.6683, 0.0853, 0.2754], ["O", 0.3384, 0.7904, 0.8802], ["O", 0.0263, 0.0374, 0.795], ["O", 0.051, 0.5362, 0.5744], ["O", 0.0777, 0.625, 0.1628], ["O", 0.0749, 0.2573, 0.6032], ["La", 0.3139, 0.5743, 0.9309], ["O", 0.5352, 0.9931, 0.8719], ["O", 0.2255, 0.8052, 0.3358], ["O", 0.7766, 0.4906, 0.0882], ["O", 0.9712, 0.3596, 0.2294], ["O", 0.5888, 0.0273, 0.6598], ["O", 0.907, 0.1793, 0.4159], ["O", 0.9659, 0.428, 0.9363], ["O", 0.6885, 0.9689, 0.0799], ["O", 0.6909, 0.8795, 0.4752], ["La", 0.0423, 0.3582, 0.4244], ["La", 0.0675, 0.8249, 0.2028], ["O", 0.1065, 0.6221, 0.8648], ["O", 0.4388, 0.2547, 0.5961], ["O", 0.7672, 0.0329, 0.7933], ["La", 0.3636, 0.9727, 0.2915], ["La", 0.2842, 0.5674, 0.5791], ["La", 0.4847, 0.3776, 0.7564], ["Si", 0.1592, 0.0949, 0.8048], ["La", 0.4167, 0.2777, 0.1056], ["O", 0.6891, 0.6498, 0.2984], ["O", 0.6146, 0.703, 0.9481], ["O", 0.8738, 0.7636, 0.1285], ["O", 0.9514, 0.9831, 0.5275], ["La", 0.8895, 0.5712, 0.253], ["O", 0.6543, 0.2137, 0.0862], ["O", 0.2356, 0.019, 0.9048], ["Si", 0.6254, 0.0721, 0.7919], ["La", 0.8941, 0.6298, 0.9545], ["O", 0.4808, 0.0622, 0.1248]]}, "structure_after_r2scan": {"lattice_angstrom": [[10.802, -0.005, 0.111], [-0.005, 11.322, -0.637], [0.111, -0.637, 11.887]], "sites_fractional": [["La", 0.8555, 0.9534, 0.9626], ["O", 0.4497, 0.4432, 0.2096], ["Si", 0.6031, 0.09, 0.1645], ["La", 0.4264, 0.8955, 0.7128], ["O", 0.1455, 0.016, 0.4473], ["La", 0.0885, 0.4151, 0.7595], ["La", 0.4591, 0.8669, 0.0186], ["La", 0.8922, 0.1718, 0.7016], ["O", 0.3442, 0.6382, 0.4176], ["La", 0.078, 0.3372, 0.0584], ["O", 0.2293, 0.0177, 0.703], ["O", 0.2596, 0.43, 0.0225], ["La", 0.5928, 0.0869, 0.5088], ["Si", 0.6137, 0.6563, 0.7916], ["O", 0.8249, 0.653, 0.5256], ["O", 0.2886, 0.3708, 0.4841], ["O", 0.7335, 0.3064, 0.6949], ["La", 0.8071, 0.2361, 0.2956], ["O", 0.6581, 0.2767, 0.4471], ["O", 0.1229, 0.2157, 0.8281], ["La", 0.7389, 0.8667, 0.2563], ["O", 0.8764, 0.3349, 0.1446], ["La", 0.2649, 0.1739, 0.5697], ["O", 0.5474, 0.5084, 0.5056], ["O", 0.5491, 0.2003, 0.8794], ["Si", 0.9977, 0.0377, 0.4243], ["Si", 0.1789, 0.0495, 0.0521], ["O", 0.7371, 0.5739, 0.7707], ["La", 0.2037, 0.806, 0.4804], ["La", 0.7456, 0.4539, 0.5643], ["O", 0.6076, 0.7575, 0.6996], ["La", 0.7477, 0.3357, 0.9865], ["O", 0.3756, 0.6742, 0.0808], ["La", 0.5508, 0.7173, 0.4284], ["O", 0.8962, 0.7962, 0.8319], ["O", 0.4069, 0.1461, 0.4106], ["Si", 0.9749, 0.638, 0.532], ["La", 0.5712, 0.5955, 0.1189], ["O", 0.4927, 0.5705, 0.7608], ["La", 0.1199, 0.7994, 0.7855], ["O", 0.5228, 0.8264, 0.2391], ["O", 0.2487, 0.9477, 0.113], ["O", 0.5359, 0.4304, 0.9666], ["O", 0.4153, 0.9027, 0.4996], ["O", 0.301, 0.4169, 0.7406], ["O", 0.9487, 0.9342, 0.3268], ["O", 0.018, 0.7656, 0.6006], ["O", 0.0477, 0.6243, 0.4103], ["O", 0.2799, 0.7423, 0.6485], ["O", 0.2201, 0.1838, 0.0911], ["La", 0.2506, 0.5798, 0.2295], ["La", 0.8022, 0.8497, 0.6275], ["O", 0.8654, 0.4147, 0.3916], ["La", 0.4723, 0.3427, 0.3747], ["O", 0.0311, 0.0253, 0.0675], ["O", 0.6448, 0.0702, 0.294], ["O", 0.3366, 0.8003, 0.8691], ["O", 0.0074, 0.0102, 0.7974], ["O", 0.0097, 0.5229, 0.5972], ["O", 0.0526, 0.6257, 0.1388], ["O", 0.0517, 0.27, 0.6068], ["La", 0.3244, 0.5837, 0.9097], ["O", 0.5602, 0.9708, 0.8736], ["O", 0.2238, 0.7978, 0.2878], ["O", 0.7694, 0.5329, 0.0682], ["O", 0.1149, 0.4174, 0.2472], ["O", 0.6713, 0.0418, 0.6998], ["O", 0.9849, 0.1679, 0.3769], ["O", 0.937, 0.3991, 0.9052], ["O", 0.6799, 0.9846, 0.0908], ["O", 0.6858, 0.8812, 0.4699], ["La", 0.076, 0.3726, 0.4302], ["La", 0.0681, 0.8327, 0.1696], ["O", 0.1079, 0.6191, 0.8558], ["O", 0.4562, 0.1807, 0.6452], ["O", 0.7697, 0.1235, 0.8862], ["La", 0.3665, 0.9667, 0.2988], ["La", 0.3531, 0.5494, 0.5949], ["La", 0.5211, 0.3481, 0.76], ["Si", 0.1429, 0.0748, 0.8096], ["La", 0.4168, 0.2925, 0.0572], ["O", 0.7014, 0.6593, 0.2836], ["O", 0.6028, 0.7089, 0.9264], ["O", 0.8672, 0.8019, 0.0875], ["O", 0.9093, 0.032, 0.5388], ["La", 0.8929, 0.5458, 0.2442], ["O", 0.6366, 0.2265, 0.1435], ["O", 0.2126, 0.0225, 0.9159], ["Si", 0.6328, 0.0846, 0.8339], ["La", 0.8828, 0.6269, 0.9339], ["O", 0.4573, 0.0732, 0.143]]}, "run_times": ["r²SCAN and HSE06 on the channel in our DFT code, 2 runs (3 to 12 atoms): 22 to 28 s each on 16 vCPUs (AMD EPYC, Intel Xeon).", "melt, quench and vibrations of the glass with PET-MAD, 6 runs (91 atoms): 763 to 1,144 s each on 4 vCPUs (Intel Xeon).", "r²SCAN relaxation of the glass in our DFT code, 6 runs (91 atoms): 180 to 575 s each on 16 vCPUs (AMD EPYC, Intel Xeon).", "levels of the glass in our DFT code, once with HSE06 and twice with dielectric-dependent PBE0, 6 runs (91 atoms): 192 to 446 s each on 16 vCPUs (AMD EPYC, Intel Xeon).", "melt and quench of the film with PET-MAD, 16 runs (116 atoms): 871 to 2,004 s each on 4 vCPUs (AMD EPYC, Intel Xeon).", "relaxation of the sheet on the film with PET-MAD and D3, 16 runs (152 atoms): 375 to 626 s each on 4 vCPUs (AMD EPYC).", "r²SCAN+rVV10 relaxation of the stack in our DFT code, 16 runs (152 atoms): 110 to 312 s each on 16 vCPUs (AMD EPYC, Intel Xeon)."]}